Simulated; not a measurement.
{"step": "CHNH2* → CHNH* + H*", "face": "ε-TaN(10-11)", "about": "Part of a network of reactions for the thermal atomic layer deposition of TaN on itself. The slab was cut from the crystal at rev-vdW-DF2's lattice (a = 5.210, c = 2.913 Å), and is 9.2 Å thick, with its lowest 58% of atoms held and N outermost. In rev-vdW-DF2 it had the lowest surface energy of 12 endings with the film's own formula, of 4 low-index faces that aren't polar, each in its smallest cell. In rev-vdW-DF2's tests of this slab with Cl, CO and an adatom, a finer k-mesh than the energies' moved an energy of adsorption by up to 0.02 eV (0.7%), a wider cell (where the site was the same) by 0.006 eV (0.3%), and more held layers by 0.03 eV (1.1%), where the percentages are of those energies' mean size. Vibrations are taken on a rigid slab, so by the reduced mass the stretch of a bond to one of its N, other than H's, can be a quarter or more too low. The film is taken to be this form of the crystal, though it may grow in another, or be amorphous.", "method": "Plane-wave PAW DFT in our DFT code. rev-vdW-DF2 made the structures and vibrations, from starts that learned potentials proposed, and r²SCAN+rVV10, optB88-vdW and RPBE are single points on those structures. optB88-vdW is close kin to rev-vdW-DF2, so their agreement shows little, and RPBE has no dispersion, so it binds large fragments too weakly. A star marks what is adsorbed. Each fragment is alone in its cell on a clean face, where a film that grows is crowded and rough. Energies are electronic, with no zero-point energy unless they say so. The slab is Ta48N48, with its lowest 56 atoms held, in a cell of 1.12 nm² by 25 Å, with a dipole correction. Its k-mesh is 2×2 shifted for structures and 3×3 shifted for energies, which are extrapolated from a Gaussian smearing of 0.2 eV. Each energy had a search for lower electronic states. rev-vdW-DF2's also tested for a magnet, and the other methods have spin only where it found one. Wavenumbers are with the slab held still, so by the reduced mass the stretch of a bond to one of its atoms is too low, by up to about half where that atom is much the lighter. Reactants and products are each at their lowest found, and apart, from runs that aren't among those timed here. Atoms count as bonded within 1.22 times the sum of their covalent radii plus 0.1 Å, and hollows of different stacking aren't told apart.", "search": "The learned potential PET-MAD began 18 scans and 40 guesses with the bonds half made, and refined the lowest, which it also tried at 24 other places. Another learned potential climbed from 32 copies of the lowest tops. DFT tried 1 of the lowest paths, and a lower one may exist. Moves between sites and conformers are taken to be faster than the step. One calculator jumped between all these structures, which is the likely cause of any warning on its trajectory's energy.", "known_errors": ["Against 15 barriers of small molecules on Ru, Rh, Ir and NiAl, derived from measurements (three are those of functionals that match molecular beams, one of them RPBE), the mean absolute error was 0.41 eV (46% of the mean size) in rev-vdW-DF2, 0.50 (55%) in r²SCAN+rVV10, 0.35 (39%) in optB88-vdW and 0.16 (18%) in RPBE. On average rev-vdW-DF2 put the 7 from the gas 0.56 eV (77%) too low, the 5 splittings on the surface 0.29 eV (31%) too low and the 3 recombinations 0.28 eV (22%) too high. In rev-vdW-DF2, 29 differences between them of over 0.2 eV (0.87 on average) were 58% off, and 86% had the right sign. So rev-vdW-DF2 missed our pass mark (0.2 eV and 25%, with differences under 50% off and 85% right in sign). RPBE met it. Trends between faces are barely tested. No measured case had a halogen, a precursor or a large ligand, or was on Mo or a silicide.", "A random 162 steps were searched again on PET-MAD alone, about three times as hard and from another seed. In rev-vdW-DF2 its top was over 0.1 eV lower (about 14% of a typical barrier) in 24, and that much higher in 11. Only 10 of the lower ones were converged saddles that lead to the products, and those were at most 0.5 eV lower.", "As a test of the program alone, VASP made r²SCAN+rVV10 single points on the same structures for 1099 steps of smaller fragments without spin. Its barriers differed from our DFT code's by a mean 0.004 eV (0.6% of their mean size), and by at most 0.03."], "outcome": "The top is a saddle that was converged on DFT's forces, with a negative curvature along its mode. DFT relaxations from its two sides gave the structures before and after it. Those could stop at 0.05 eV/Å, so either may be a shelf and no true minimum.", "top_above_the_reactants_eV": {"rev-vdW-DF2": 0.73, "r²SCAN+rVV10": 0.76, "optB88-vdW": 0.79, "RPBE": 0.89, "range": "0.16 eV, 20% of their mean size (0.06 eV without RPBE)"}, "reaction_energy_eV": {"rev-vdW-DF2": -1.36, "r²SCAN+rVV10": -1.51, "optB88-vdW": -1.36, "RPBE": -1.13, "range": "0.38 eV, 28% of their mean size (0.15 eV without RPBE)", "signs": "agree"}, "rates": {"about": "By transition-state theory, at kT/h over the highest in free energy of the top and the two sides, with no tunnelling, diffusion or count of equivalent paths. Where two fragments meet, a constant is per site, and is to be multiplied by both coverages. The adsorbate's atoms vibrate harmonically on a rigid slab, with imaginary modes and those under 50 cm⁻¹ raised to that, which understates the entropy of what is loosely bound.", "°C": [200, 300, 400], "forward": {"rev-vdW-DF2_zero_point_change_to_the_top_eV": -0.15, "rev-vdW-DF2_prefactor_over_the_top_at_300_°C_per_s": "3.2e+12", "log10_rate_constant_per_s": {"rev-vdW-DF2": [6.3, 7.4, 8.2], "r²SCAN+rVV10": [6.0, 7.2, 8.0], "optB88-vdW": [5.7, 6.9, 7.8], "RPBE": [4.6, 6.0, 7.0], "range": [1.7, 1.4, 1.2], "range_without_RPBE": [0.6, 0.5, 0.4]}}, "backward": {"rev-vdW-DF2_zero_point_change_to_the_top_eV": -0.04, "rev-vdW-DF2_prefactor_over_the_top_at_300_°C_per_s": "9.2e+12", "log10_rate_constant_per_s": {"rev-vdW-DF2": [-9.0, -5.1, -2.4], "r²SCAN+rVV10": [-10.8, -6.6, -3.7], "optB88-vdW": [-9.6, -5.6, -2.8], "RPBE": [-8.2, -4.5, -1.8], "range": [2.6, 2.1, 1.9], "range_without_RPBE": [1.8, 1.5, 1.3]}}}, "in_rev-vdW-DF2": {"apart": {"CHNH2*": "C to 2 Ta; N to 1 Ta", "CHNH*": "C to 3 Ta; N to 2 Ta", "H*": "H to 2 Ta"}, "along_the_path": {"before": {"eV_against_the_top_on_the_structures_mesh": -0.34, "parting_N3–H5_Å": 1.04, "bonded": "C to 2 Ta; N to 2 Ta"}, "top": {"eV_against_the_top_on_the_structures_mesh": 0.0, "parting_N3–H5_Å": 1.31, "bonded": "C to 2 Ta; N to 2 Ta; H to 1 Ta"}, "after": {"eV_against_the_top_on_the_structures_mesh": -0.95, "parting_N3–H5_Å": 2.56, "bonded": "C to 2 Ta; N to 2 Ta; H to 1 N"}}, "at_the_top": {"bonds_to_the_slab_Å": {"C1–Ta(s)": [2.24, 2.27], "N3–Ta(s)": [2.28, 2.29], "H5–Ta(s)": [2.08]}, "own_bonds_Å": {"C1–H2": 1.1, "C1–N3": 1.47, "N3–H4": 1.03, "N3–H5": 1.31}, "bader_charge_e": -0.8, "bader_charges_e": {"C1": -0.42, "H2": 0.03, "N3": -1.22, "H4": 0.37, "H5": 0.42}, "work_function_eV": {"clean": 4.28, "with_it": 4.02}, "d_band_centre_of_the_bonded_atoms_when_clean_eV": 0.94, "largest_move_of_a_slab_atom_Å": 0.18, "wavenumbers_cm-1": "1360i 263 298 421 447 542 631 772 961 1061 1213 1293 1537 2998 3297", "structure_Å": "C1 0.00 0.00 0.87; H2 -0.35 0.17 1.90; N3 1.45 -0.16 0.74; H4 2.02 0.30 1.47; H5 1.97 -1.36 0.71; Ta(s) -1.34 -0.84 -0.73; Ta(s) 0.78 1.64 -0.50; Ta(s) 2.12 -0.89 -1.31"}}, "run_times": ["a search for a fragment's poses with the learned potential PET-MAD (101 atoms): 247 s on 16 vCPUs (Intel Xeon).", "a search for a step's saddles with the learned potential PET-MAD (101 atoms): 303 s on 16 vCPUs (AMD EPYC).", "rev-vdW-DF2 search for a saddle and its ends in our DFT code, with the learned potential PET-MAD choosing the steps (101 atoms): 1,038 s on 16 vCPUs (Intel Xeon).", "rev-vdW-DF2 relaxation of a slab in our DFT code (96 atoms): 72 s on 16 vCPUs (AMD EPYC).", "rev-vdW-DF2 single point on a slab in our DFT code, with a search for lower electronic states, 3 runs (96 to 101 atoms): 51 to 1,028 s each on 16 vCPUs (AMD EPYC, Intel Xeon).", "r²SCAN+rVV10 single point on a slab in our DFT code, with a search for lower electronic states, 2 runs (96 to 101 atoms): 370 to 514 s each on 16 vCPUs (AMD EPYC, Intel Xeon).", "optB88-vdW single point on a slab in our DFT code, with a search for lower electronic states, 2 runs (96 to 101 atoms): 78 to 85 s each on 16 vCPUs (AMD EPYC).", "RPBE single point on a slab in our DFT code, with a search for lower electronic states, 2 runs (96 to 101 atoms): 74 to 153 s each on 16 vCPUs (AMD EPYC, Intel Xeon).", "searches for saddles and their ends with a learned potential, and not DFT (101 atoms): 9 s on one shared H100.", "rev-vdW-DF2 force constants of an adsorbate by finite differences in our DFT code (101 atoms): 1,510 s on 16 vCPUs (Intel Xeon)."]}